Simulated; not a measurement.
{"formula": "Ce3In", "space_group": "Pm-3m", "property": "vacancy", "of": {"defect": "Ce vacancy", "charge": 0}, "method": {"name": "r²SCAN supercell, relaxed in a fixed cell", "program": "dft", "known_error": "In 25 pure metals the vacancy's energy was 0.3 eV from the measured one on average and up to 1.1 eV off; no alloy or metallic compound was checked, and of magnetic compounds only two oxides, whose O vacancies were 0.3 and 0.9 eV too high."}, "notes": ["It is in a ferromagnetic supercell of 48 atoms that repeats every 12.0 Å.", "Without a U, a semilocal functional misjudges the 4f shell of Ce. So a vacancy that changes the number of 4f electrons may be 1 eV or more off, and in an oxide one that adds to them is probably too cheap.", "In the compound the chemical potential of Ce is at most its element's, and wherever it is lower, the vacancy costs less by as much.", "The remaining notes are on the crystal's structure and ground state.", "r²SCAN leaves the 4f electron of trivalent Ce at the Fermi level, which can make an insulator a metal. A partly filled 4f shell has several states in r²SCAN, and a calculation can end in one that is up to 0.1 eV per atom above the lowest.", "r²SCAN can give a metal moments that are too large, or that the real one lacks, and can choose the wrong order."], "caution": "Some of these results are doubtful; see the notes after them.", "structure": {"cell": {"a": 4.897}, "sites": [["Ce", "3c", 0, 0.5, 0.5], ["In", "1a", 0, 0, 0]], "relaxed_in": "r²SCAN", "starting_structure": "a calculated one from the Materials Project"}, "values": {"formation_energy_with_its_atom_put_in_its_element_eV": 1.49, "the_same_with_no_atom_moved_eV": 1.8, "element_as": "fcc Ce (space group Fm-3m)", "change_of_net_moment_muB": -2.5}, "ground_state": {"method": "r²SCAN", "program": "dft", "energy_above_hull_meV_per_atom": 0, "magnetic_order": "ferromagnetic"}, "notes_on_the_results": {"notes": ["Relaxing moves the nearest atoms: 8 Ce by 0.23 Å inwards on average; 4 In by 0.09 Å outwards.", "A learned potential (PET-OMat) gave DFT its first guess. It finds the crystal itself ready to distort, which may be its own error, so it didn't look for other minima, and one may be lower."]}, "run_times": {"this_property": ["The learned potential PET-OMat, relaxations of a supercell with a vacancy (47 atoms, 1 defect position): 23 s on 16 vCPUs (AMD EPYC).", "r²SCAN relaxation in a fixed cell, 2 runs (18 k-points, spin-polarised): 5.1 min (48 atoms, 4 steps) and 14 min (47 atoms, 6 steps) on 16 vCPUs (Intel Xeon).", "r²SCAN single point, 2 runs (4 atoms, spin-polarised): 24 s (216 k-points) and 2.9 min (1,500 k-points) on 4 vCPUs (Intel Xeon).", "r²SCAN single point, 2 runs (47 atoms, spin-polarised): 3.0 min (18 k-points) and 28 min (5×5×5 k-mesh) on 16 vCPUs (Intel Xeon).", "Together these used 14 vCPU-hours.", "Its runs, timed or not, include those on the perfect crystal, but not any shared ones behind its element's energy."]}}